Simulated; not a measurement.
{"formula": "Cs2PtI4Br2", "space_group": "I4/mmm", "property": "effective masses", "method": {"name": "r²SCAN+rVV10 without spin–orbit coupling or phonons, as the bare bands' conductivity masses, averaged over each edge's carriers at 300 K", "program": "The DFT code and BoltzTraP2 26.3.1"}, "notes": ["A carrier's mass is the harmonic mean over directions.", "The distance to the next band is the least at one k-point, among the states within 0.1 eV of the edge.", "Spin–orbit coupling on its heavy atoms can change the masses markedly.", "Coordinates of k are in the reciprocal axes of the conventional cell."], "caution": "Some of these results are doubtful; see the notes after them.", "structure": {"cell": {"a": 7.841, "c": 11.176}, "sites": [["Cs", "4d", 0, 0.5, 0.25], ["Pt", "2a", 0, 0, 0], ["I", "8h", 0.2425, 0.2425, 0], ["Br", "4e", 0, 0, 0.2239]], "relaxed_in": "r²SCAN+rVV10", "starting_structure": "a calculated one from the Alexandria database"}, "values": {"electron_mass_mₑ": 0.42, "electron_masses_by_direction_mₑ": {"in the ab plane": 0.34, "along c": 0.74}, "electron_density_of_states_mass_mₑ": 0.72, "effective_density_of_conduction_states_at_300_K_per_cm3": 1.5e+19, "conduction_bottom_at": "zone-boundary point k = (0.5, 0.5, 0)", "distance_to_the_next_conduction_band_eV": 1.01, "hole_mass_mₑ": 0.81, "hole_masses_by_direction_mₑ": {"in the ab plane": 0.54, "along c": 50}, "hole_density_of_states_mass_mₑ": 1.7, "effective_density_of_valence_states_at_300_K_per_cm3": 5.7e+19, "valence_top_at": "Γ", "distance_to_the_next_valence_band_eV": 0.41}, "ground_state": {"method": "r²SCAN+rVV10", "program": "dft", "energy_above_hull_meV_per_atom": 9, "magnetic_order": "none"}, "notes_on_the_results": {"notes": ["The gap of these bands, 0.47 eV, is well under HSE06's with spin–orbit coupling, 1.01, so their edges may be other states than the real ones, or have other shapes.", "The remaining notes are on the crystal's structure and ground state.", "In r²SCAN+rVV10, a gap as narrow as this crystal's is often half the real one, or less."], "on_the_method": {"known_error": "These bands' gap is far from HSE06's, which our tests don't cover, and a light band's mass can then be off by a factor of two or more."}}, "run_times": {"this_property": ["r²SCAN+rVV10 single point with band energies (9 atoms, 75 k-points, bands at 22 k-points): 23 s on 4 vCPUs (Intel Xeon).", "r²SCAN+rVV10 single point with band energies, 5 runs (9 atoms, 75 k-points): from 9 s (bands at 125 k-points) to 21 s (bands at 246 k-points) on 16 vCPUs (AMD EPYC), summing to 68 s.", "BoltzTraP2, band interpolation and Boltzmann transport (9 atoms, 2 bands, 482 irreducible k-points): 6 s on 4 vCPUs (Intel Xeon).", "Together these used 20 vCPU-minutes."]}}